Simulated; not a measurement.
{"formula": "Ag2TiF7", "space_group": "C2/c", "property": "altermagnetism and spin splitting", "method": {"name": "r²SCAN", "program": "dft", "known_error": "Its classing of a given order agreed with a second analysis for all 137 antiferromagnets in our tests, so it is as sure as the calculated order and structure."}, "notes": ["These values belong to the calculated collinear order, which may well not be the real one, and another order would have others.", "The remaining notes are on the crystal's structure and ground state.", "r²SCAN can choose the wrong magnetic order, or give one to a crystal that really has none."], "caution": "The crystal's structure or ground state is in some doubt; see the notes after the results.", "values": {"is_altermagnet": false, "largest_spin_moment_within_a_sphere_μB": 0.31, "best_other_order_less_best_altermagnet_meV_per_magnetic_atom": -79}, "structure": {"cell": {"a": 11.533, "b": 6.445, "c": 9.754, "beta": 134.93}, "sites": [["Ag", "8f", 0.1551, 0.1816, 0.2146], ["Ti", "4e", 0, 0.6255, 0.25], ["F", "4e", 0, 0.2785, 0.25], ["F", "8f", 0.1224, 0.4496, 1.0074], ["F", "8f", 0.0481, 0.1473, 0.672], ["F", "8f", 0.2034, 0.467, 0.8342]], "relaxed_in": "r²SCAN", "starting_structure": "a calculated one from the Alexandria database"}, "ground_state": {"method": "r²SCAN", "program": "dft", "energy_above_hull_meV_per_atom": 33, "magnetic_order": "antiferromagnetic", "kind_of_order_is_decided_in_this_method": false}, "notes_on_the_results": {"notes": ["In the calculated order, spins are parallel out to 3.68 Å, and opposed in all of the Ag–Ag pairs at 3.83 Å and in none at 4.10 Å. The real crystal's pattern can be another.", "It isn't an altermagnet, since an inversion takes one spin's atoms to the other's, which makes the two spins' bands the same at every k-point. Of the orders that were searched, the best altermagnet lies 79 meV per Ag higher. That compares the best order of each sort on the structure and k-points of the search's rougher runs, and so leaves out what each gains by relaxing.", "The remaining notes are on the crystal's structure and ground state.", "The crystal's relaxation moved far from the starting structure.", "The magnetic order is undecided, since the lowest states are too close to rank with confidence.", "The gap depends on the order: in r²SCAN and on the same k-points, another state, with a net moment of 1.0 μB per formula unit, has a gap that is 0.11 eV narrower.", "Without a U, the gap in r²SCAN of a compound with moments on an open d shell can be several times too narrow."]}}